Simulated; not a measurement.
{"formula": "C16H13ClOS", "space_group": "Cc", "property": "spin–orbit splittings at the band edges", "method": {"name": "r²SCAN with spin–orbit coupling", "program": "dft", "known_error": "In our tests on 11 semiconductors with no atom heavier than tellurium, r²SCAN's split-off energies were typically 5% under the measured ones (in Carrier and Wei, arXiv:cond-mat/0403409), while its gaps are usually too narrow, and its spin splittings have had only one test against measurement (Sakano et al., arXiv:1205.3005)."}, "notes": ["The bands, and so the gap, were made self-consistent with spin–orbit coupling, with no atom moved."], "caution": "The crystal's structure or ground state is in some doubt; see the notes after the results.", "structure": {"cell": {"a": 33.157, "b": 6.83, "c": 5.759, "beta": 91.03}, "sites": [["C", "4a", 0, 0.1689, 0], ["C", "4a", 0.0046, 0.3301, 0.5609], ["C", "4a", 0.0374, 0.1888, 0.8995], ["C", "4a", 0.0401, 0.271, 0.6782], ["C", "4a", 0.1224, 0.2272, 0.7474], ["C", "4a", 0.2355, 0.2638, 0.3255], ["C", "4a", 0.2428, 0.1858, 0.5454], ["C", "4a", 0.2667, 0.3271, 0.1864], ["C", "4a", 0.2823, 0.1753, 0.6272], ["C", "4a", 0.3061, 0.3114, 0.2688], ["C", "4a", 0.3143, 0.2377, 0.4909], ["C", "4a", 0.3559, 0.2344, 0.5925], ["C", "4a", 0.3897, 0.2353, 0.4325], ["C", "4a", 0.4271, 0.2804, 0.512], ["C", "4a", 0.4644, 0.2709, 0.3866], ["C", "4a", 0.4675, 0.1915, 0.1621], ["H", "4a", 0.0066, 0.396, 0.3904], ["H", "4a", 0.064, 0.1406, 0.9951], ["H", "4a", 0.119, 0.3121, 0.9063], ["H", "4a", 0.12, 0.0706, 0.7829], ["H", "4a", 0.1516, 0.2592, 0.6731], ["H", "4a", 0.2181, 0.135, 0.6501], ["H", "4a", 0.2602, 0.3875, 0.0162], ["H", "4a", 0.289, 0.1175, 0.7987], ["H", "4a", 0.3303, 0.3581, 0.1577], ["H", "4a", 0.384, 0.1972, 0.2521], ["H", "4a", 0.4298, 0.3252, 0.6931], ["H", "4a", 0.4406, 0.1421, 0.0687], ["H", "4a", 0.4982, 0.3942, 0.6721], ["O", "4a", 0.3607, 0.2318, 0.8053], ["S", "4a", 0.0856, 0.3058, 0.5341], ["Cl", "4a", 0.1862, 0.2819, 0.2184]], "relaxed_in": "r²SCAN+rVV10", "starting_structure": "a measured one from the Crystallography Open Database"}, "values": {"r²SCAN_gap_without_the_coupling_eV": 1.85, "r²SCAN_gap_with_the_coupling_eV": 1.85, "valence_top_at": "Γ", "conduction_bottom_at": "Γ", "valence_spin_splitting_meV": 0, "valence_spin_splitting_coefficient_α_eV_Å": "under 0.05", "conduction_spin_splitting_meV": 0, "conduction_spin_splitting_coefficient_α_eV_Å": "under 0.05"}, "ground_state": {"method": "r²SCAN+rVV10", "program": "dft", "energy_above_hull_meV_per_atom": 191, "magnetic_order": "none"}, "notes_on_the_results": {"notes": ["Without the coupling, neither edge is a threefold level that lies clear of the other bands, so no split-off energy is given.", "Spins at the valence edge: the band's two branches lie within 1 meV of each other. Near Γ they have no splitting that is linear in k, or one with a coefficient under 0.05 eV Å.", "Spins at the conduction edge: the band's two branches lie within 1 meV of each other. Near Γ they have no splitting that is linear in k, or one with a coefficient under 0.05 eV Å.", "The remaining notes are on the crystal's structure and ground state.", "In our tests on crystals of molecules, so narrow a gap in r²SCAN+rVV10 was typically 25 to 40% narrower than HSE06's, which may itself be too narrow."]}, "run_times": {"this_property": ["r²SCAN single point, 2 runs (64 atoms): 15 s (20 k-points) and 43 s (72 k-points) on 16 vCPUs (Intel Xeon).", "r²SCAN single point with band energies, 2 runs (64 atoms, 20 k-points): 18 s (bands at 10 k-points) and 45 s (bands at 33 k-points) on 16 vCPUs (Intel Xeon).", "r²SCAN+SOC single point with band energies (64 atoms, 20 k-points, with a search for the band edges over many further k-points): 2.9 min on 16 vCPUs (Intel Xeon).", "Together these used 78 vCPU-minutes."]}}